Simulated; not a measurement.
{"formula": "HfIrPtZn", "space_group": "I-4m2", "property": "orbital make-up of the electronic states", "method": {"name": "r²SCAN, with Löwdin's projections of the states", "program": "our DFT code", "known_error": "In our tests on 61 crystals, our DFT code and VASP agreed within 0.05 eV on a centre and 1 point on a share nine times in ten, but another choice of orbitals often changes a share by 10 to 60% of itself, and typically moves a centre by 0.1 eV, or by 0.3 for an early metal's d and 0.7 for a metal's p."}, "notes": ["Our DFT code projects the states on free atoms' orbitals, made orthogonal by Löwdin's method, and our own script averages over energy, so counts and shares are approximate.", "A shell's centre is the mean energy of the middle 80% of its filled states, over all its element's atoms, and its marks are the means around their 10% and 90% points. Its count includes its share of the bonds, so a formally empty shell has one too.", "In our tests against measurement (in arXiv:1505.05245 and arXiv:2007.11150), r²SCAN put the d states of Zn and Cd 1.6 to 3.2 eV too high.", "Energies are from the Fermi level, and states are counted down to −12 eV, or −17 for Hf 5d and Zn 3d. A shell may have gaps between its marks, so its centre is a mean and needn't be a level. Weight in a distant band can pull a mark far out, and the centre too.", "Densities of states are of both spins, and are converged to about 5%, except beside narrow peaks and in dips. Those at the Fermi level are averaged over about 0.1 eV, so beside a steep edge they take in its tail.", "The rest of the states lies in shells that aren't named, such as most elements' outer s, or in no orbital, as between the atoms. Most metals' empty p shells aren't projected on, so their neighbours' counts and shares take in part of that weight.", "These states are calculated without spin–orbit coupling, which would split Hf 5d, Ir 5d and Pt 5d."], "structure": {"cell": {"a": 4.139, "c": 7.317}, "sites": [["Hf", "2a", 0, 0, 0], ["Ir", "2c", 0, 0.5, 0.25], ["Pt", "2d", 0, 0.5, 0.75], ["Zn", "2b", 0, 0, 0.5]], "relaxed_in": "r²SCAN", "starting_structure": "a calculated one from the Alexandria database"}, "values": {"filled_shells": {"Hf 5d": {"electrons_per_atom": 3.2, "centre_eV": -3.48, "lower_mark_eV": -6.6, "upper_mark_eV": -0.8}, "Ir 5d": {"electrons_per_atom": 8.2, "centre_eV": -2.89, "lower_mark_eV": -5.3, "upper_mark_eV": -1.5}, "Pt 5d": {"electrons_per_atom": 9.0, "centre_eV": -4.06, "lower_mark_eV": -5.9, "upper_mark_eV": -2.0}, "Zn 3d": {"electrons_per_atom": 9.9, "centre_eV": -7.52, "lower_mark_eV": -7.7, "upper_mark_eV": -6.7}}, "states_at_the_fermi_level_per_eV_per_atom": 0.26, "mean_states_per_eV_per_atom_in_ranges_from_the_fermi_level": {"−1.5 to 0 eV": 0.42, "−0.3 to 0 eV": 0.27, "0 to 0.3 eV": 0.26, "0 to 1.5 eV": 0.43}, "shares_at_the_fermi_level_percent": {"Hf 5d": 38, "Ir 5d": 19, "Pt 5d": 11, "Zn 3d": 1, "the rest": 31}, "states_at_the_fermi_level_per_eV_per_atom_of_its_element": {"Hf 5d": 0.4, "Ir 5d": 0.2, "Pt 5d": 0.11, "Zn 3d": 0.009}}, "ground_state": {"method": "r²SCAN", "program": "our DFT code", "energy_above_hull_meV_per_atom": 0, "magnetic_order": "none"}, "notes_on_the_results": {"notes": ["Within 1.5 eV of the Fermi level the density of states, per eV and atom and averaged over about 0.1 eV, is highest (1.27) at +1.35 eV. Within 1.5 eV of the Fermi level it is lowest (0.15) at +1.00 eV."]}, "run_times": {"this_property": ["Our DFT code, r²SCAN single point with density of states (4 atoms, 10×10×10 k-mesh, 18×18×18 k-mesh for the density of states): 47 s on 4 vCPUs (AMD EPYC)."]}}